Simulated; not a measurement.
{"formula": "CaSO3", "space_group": "Ama2", "property": "refractive index and optical absorption", "method": {"name": "r²SCAN by independent particles, moved to HSE06's gap, without excitons, local fields, phonons or spin–orbit coupling", "program": "dft", "known_error": "In our tests on 54 crystals with direct gaps over 1.2 eV, it missed the refractive index measured below the gap by 3% on average, while Abbe numbers were about a quarter too high, and absorption near the edge was often only half the measured."}, "notes": ["Local fields, which are strong in a molecule or a molecular ion, would lower the index most along its bonds, and can halve the birefringence.", "The onsets share the error of HSE06's gap. In our tests on 19 crystals other than halides to which it gave over 6 eV, HSE06 missed the measured gap, mostly an edge of absorption, by 0.65 eV on average, and was usually too narrow.", "Coordinates of k are in the reciprocal axes of the conventional cell.", "The remaining notes are on the crystal's structure and ground state.", "The gap in r²SCAN is typically 20 to 30% too narrow, by our tests."], "values": {"refractive_index_at_long_wavelengths": 1.71, "electronic_permittivity": 2.93, "refractive_index_at_589_nm": 1.73, "refractive_index_at_589_nm_by_polarisation": {"along a": 1.78, "along b": 1.65, "along c": 1.76}, "birefringence_at_long_wavelengths": 0.128, "birefringence_at_589_nm": 0.136, "abbe_number": 51, "onset_of_direct_absorption_at_1_per_μm_eV": 6.36, "onset_above_band_gap_eV": 0.05, "onset_of_direct_absorption_at_10_per_μm_eV": 6.65, "direct_absorption_at_589_nm_per_μm": 0, "efficiency_of_an_ideal_solar_cell_0.5_μm_thick_by_direct_absorption_percent": 0.0}, "structure": {"cell": {"a": 8.321, "b": 7.001, "c": 4.793}, "sites": [["Ca", "4a", 0, 0, 0], ["S", "4b", 0.25, 0.0731, 0.4666], ["O", "4b", 0.25, 0.0747, 0.7865], ["O", "8c", 0.1008, 0.1893, 0.3868]], "relaxed_in": "r²SCAN", "starting_structure": "a calculated one from the Alexandria database"}, "ground_state": {"method": "r²SCAN", "program": "dft", "energy_above_hull_meV_per_atom": 142, "magnetic_order": "none"}, "notes_on_the_results": {"notes": ["Every transition is moved up by 1.11 eV, which makes the least direct gap 6.32 eV, as in HSE06. That is also its band gap.", "The transition across r²SCAN's least direct gap, at the zone-boundary point k = (0.5, 0.5, 0.5), is weak: its Kane energy 2|p|²/m is 0.20 eV, as a mean over polarisations (0.61 along a, 0.00 along b and 0.00 along c). The first transition at that point whose mean Kane energy is 1 eV or more lies 2.19 eV higher.", "Some polarisation reaches 1 per μm at 6.33 eV, and at 6.81 eV all of them do, a spread of 0.48 eV. By axis, it is first reached at 6.33 eV along a, 6.81 eV along b and 6.43 eV along c.", "Up to 13 eV, the mean ε₂, smoothed by 0.1 eV, has peaks of 2.6 at 7.3 eV, 3.0 at 8.4 eV, 3.5 at 10.4 eV and 2.8 at 11.7 eV.", "The remaining notes are on the crystal's structure and ground state.", "Another structure of this formula, one built by analogy with a form of CaSeO₃, in space group P2_1/c, lies 57 meV per atom below the crystal."]}, "run_times": {"this_property": ["HSE06 single point with band energies (10 atoms, 63 k-points, bands at 6 k-points): 11 s on 16 vCPUs (AMD EPYC).", "r²SCAN single point with independent-particle optics (10 atoms, 144 k-points, 72-point k-mesh for the optics, 75 bands, k·p interpolation between the k-points): 33 s on 4 vCPUs (AMD EPYC).", "r²SCAN single point with independent-particle optics (10 atoms, 144 k-points, 1 k-point for the optics, 30 empty bands): 13 s on 4 vCPUs (AMD EPYC).", "Together these used 6.0 vCPU-minutes."]}}